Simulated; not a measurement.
{"formula": "Sc2GaF9", "space_group": "P-3m1", "property": "phonon spectrum", "method": {"name": "harmonic phonons by finite displacements in r²SCAN", "program": "Our DFT code for the forces and phonopy 4.13 for the interpolation, with our own scripts for the force constants and sums", "known_error": "In our tests of r²SCAN, 11 of 136 crystals with a measured structure had an imaginary mode, and in 7 crystals whose lowest mode was at 20i to 73i cm⁻¹, VASP's lay within 9 cm⁻¹ of it."}, "notes": ["The force constants are from frozen waves at 4 distinct wavevectors, on a superlattice that is at least 11 Å across.", "The LO–TO splitting is from Born charges and ε∞ found by perturbation theory in our DFT code with r²SCAN.", "The optical frequencies at Γ are without the shift of the longitudinal modes.", "The zone's boundary is listed only where a wave doubles the cell.", "The dispersion's lines are in the reciprocal axes of the conventional cell, and run from Γ up to the wave that doubles the primitive cell. A point with * is interpolated, which is least sure for the lowest branches, and can make a real mode imaginary. At ζ = 0 the longitudinal modes have their shift for that direction.", "A negative frequency is an imaginary one.", "The remaining notes are on the crystal's structure and ground state.", "The gap of a halide in r²SCAN is typically 25 to 35% too narrow, by our tests."], "caution": "Some of these results are doubtful; see the notes after them.", "structure": {"cell": {"a": 5.568, "c": 6.831}, "sites": [["Sc", "2d", "1/3", "2/3", 0.3244], ["Ga", "1a", 0, 0, 0], ["F", "3f", 0.5, 0, 0.5], ["F", "6i", 0.1603, 0.8397, 0.1582]], "relaxed_in": "r²SCAN", "starting_structure": "a calculated one, made by putting other elements into a structure from the Materials Project or the Crystallography Open Database and relaxing it with the learned potential PET-OMat"}, "values": {"has_imaginary_modes": true, "most_imaginary_frequency_cm-1": -36, "most_imaginary_at": "A", "highest_frequency_cm-1": 689, "optical_frequencies_at_gamma_cm-1": [60, 68, 68, 71, 86, 86, 156, 156, 160, 211, 212, 212, 226, 226, 227, 254, 254, 256, 312, 312, 326, 336, 336, 371, 460, 460, 478, 478, 518, 534, 534, 663, 678], "highest_longitudinal_frequency_at_gamma_cm-1": 686, "frequencies_at_zone_boundary_cm-1": {"A": [-36, -35, -35, 100, 100, 108, 109, 109, 142, 154, 162, 178, 178, 178, 178, 240, 240, 245, 245, 265, 266, 266, 299, 306, 374, 374, 381, 453, 453, 476, 476, 536, 536, 665, 668, 689], "M": [-35, 97, 104, 112, 113, 114, 134, 135, 156, 169, 171, 175, 176, 178, 197, 205, 211, 225, 237, 240, 258, 260, 270, 346, 378, 393, 396, 454, 467, 476, 501, 529, 535, 634, 652, 672], "L": [64, 64, 67, 86, 105, 108, 124, 132, 161, 173, 175, 177, 190, 192, 197, 202, 206, 228, 229, 241, 243, 256, 321, 336, 346, 375, 430, 461, 467, 477, 512, 531, 532, 597, 655, 672]}, "dispersion_cm-1": {"(ζ, 0, 0)": {"ζ = 0": [0, 0, 0, 60, 68, 68, 71, 86, 86, 156, 156, 160, 211, 212, 226, 226, 227, 254, 254, 256, 285, 312, 312, 326, 336, 336, 371, 460, 460, 478, 499, 518, 534, 663, 678, 679], "ζ = 1/4*": [24, 71, 76, 78, 93, 101, 117, 118, 120, 149, 166, 171, 195, 206, 213, 217, 226, 228, 247, 250, 264, 268, 289, 299, 373, 383, 401, 457, 460, 477, 499, 524, 534, 651, 661, 678], "ζ = 1/2": [-35, 97, 104, 112, 113, 114, 134, 135, 156, 169, 171, 175, 176, 178, 197, 205, 211, 225, 237, 240, 258, 260, 270, 346, 378, 393, 396, 454, 467, 476, 501, 529, 535, 634, 652, 672]}, "(ζ, ζ, 0)": {"ζ = 0": [0, 0, 0, 60, 68, 68, 71, 86, 86, 156, 156, 160, 211, 212, 226, 226, 227, 254, 254, 256, 285, 312, 312, 326, 336, 336, 371, 460, 460, 478, 499, 518, 534, 663, 678, 679], "ζ = 1/3*": [71, 76, 76, 100, 101, 101, 157, 157, 158, 167, 167, 172, 172, 173, 189, 189, 206, 206, 247, 247, 247, 323, 333, 333, 362, 362, 377, 464, 464, 473, 520, 520, 532, 641, 641, 669], "ζ = 1/2": [-35, 97, 104, 112, 113, 114, 134, 135, 156, 169, 171, 175, 176, 178, 197, 205, 211, 225, 237, 240, 258, 260, 270, 346, 378, 393, 396, 454, 467, 476, 501, 529, 535, 634, 652, 672]}, "(0, 0, ζ)": {"ζ = 0": [0, 0, 0, 60, 68, 68, 71, 86, 86, 156, 156, 160, 212, 212, 226, 226, 227, 254, 254, 256, 288, 312, 312, 326, 336, 336, 371, 460, 460, 478, 478, 534, 534, 658, 678, 686], "ζ = 1/4*": [15, 29, 29, 63, 63, 81, 96, 104, 104, 157, 162, 162, 204, 208, 208, 219, 219, 261, 261, 262, 280, 280, 291, 318, 360, 360, 377, 457, 457, 477, 477, 535, 535, 660, 674, 688], "ζ = 1/2": [-36, -35, -35, 100, 100, 108, 109, 109, 142, 154, 162, 178, 178, 178, 178, 240, 240, 245, 245, 265, 266, 266, 299, 306, 374, 374, 381, 453, 453, 476, 476, 536, 536, 665, 668, 689]}}, "density_of_states": {"bin_width_cm-1": 40, "percent_of_modes": [1, 5, 12, 9, 12, 12, 9, 4, 3, 6, 2, 8, 3, 6, 0, 2, 6, 0], "percent_imaginary": 0.7}, "mean_frequency_cm-1": null, "zero_point_energy_meV_per_atom": null, "vibrational_entropy_J_per_K_mol_atoms": null, "isochoric_heat_capacity_J_per_K_mol_atoms": null}, "ground_state": {"method": "r²SCAN", "program": "our DFT code", "energy_above_hull_meV_per_atom": 5, "magnetic_order": "none"}, "notes_on_the_results": {"notes": ["There are imaginary modes at 2 of the 4 wavevectors that were calculated. The lowest calculated mode is 36i cm⁻¹ at A. It has 100% of its kinetic energy on F, and moves the atoms mostly perpendicular to c. F moves furthest. So the crystal would distort at 0 K, unless zero-point motion prevents it. Heat can make such a structure stable, which harmonic phonons can't show.", "The sums over the modes don't count as values, since they need every mode to be real. With every imaginary mode, which is 0.7% of all, taken as a real one of the same size, the sums over the zone give a mean frequency of 287 cm⁻¹, a zero-point energy of 53.3 meV per atom, and at 298 K an entropy of 24.7 and a heat capacity of 20.7 J/(K·mol of atoms). The lowest gap in the spectrum runs from 430 to 453 cm⁻¹."]}, "run_times": {"this_property": ["Our DFT code, r²SCAN single point, 41 runs: from 10 s (12 atoms, 4×4×4 k-mesh) to 36 s (24 atoms, 32 k-points) on 4 vCPUs (AMD EPYC), summing to 17 min.", "Our DFT code, r²SCAN DFPT permittivity and Born charges with their ground state (12 atoms, 4×4×4 k-mesh, further k-points of its own for the field's response): 9 s on 16 vCPUs (AMD EPYC).", "phonopy, phonon spectrum and thermal properties from given force constants (12 atoms): 3 s on 4 vCPUs (AMD EPYC).", "phonopy, phonon density of states from given force constants (12 atoms): 2 s on 4 vCPUs (AMD EPYC).", "phonopy, phonon dispersion from given force constants (12 atoms): 2 s on 4 vCPUs (AMD EPYC).", "Together these used 71 vCPU-minutes."]}}